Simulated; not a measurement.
{"formula": "Ca4Ni5Te3O18", "space_group": "C2/c", "property": "magnetic ground state among collinear orders", "method": {"name": "r²SCAN+U (U = 2.4 eV on Ni)", "program": "dft", "known_error": "On oxides and halides with a U in our tests, it told rightly whether a magnet has a net moment or is an antiferromagnet in 158 of 184, missed measured ordered moments by 0.3 μB on average, and gave an order to 10 of 11 that really have none. Its competing phases and elements may have used any of our builds. Put on one zero, their energies agreed within 0.13 meV per atom in nine of ten, but about one magnetic run in fifty ended in another state."}, "notes": ["The moments are spins alone, and a site's is that within a sphere whose radius is about 0.4 of its atom's shortest bond.", "A label such as Ni1 counts that element's sites, in the structure's order.", "The values with spin–orbit coupling rest on a further run, with no atom moved and the spins started along c. All the others leave it out.", "In our tests on oxides of divalent Mn or Ni, the gap in r²SCAN with a U was mostly too narrow, by up to 1.8 eV."], "caution": "Some of these results are doubtful; see the notes after them.", "structure": {"cell": {"a": 15.666, "b": 8.666, "c": 10.762, "beta": 89.37}, "sites": [["Ca", "8f", 0.0128, 0.3344, 0.0873], ["Ca", "8f", 0.1852, 0.0892, 0.9775], ["Ni", "4e", 0, 0.8089, 0.25], ["Ni", "8f", 0.173, 0.1835, 0.2858], ["Ni", "8f", 0.1638, 0.3187, 0.5513], ["Te", "4a", 0, 0, 0], ["Te", "8f", 0.1628, 0.4727, 0.8087], ["O", "8f", 0.0505, 0.1679, 0.912], ["O", "8f", 0.0679, 0.0652, 0.136], ["O", "8f", 0.0971, 0.1422, 0.4486], ["O", "8f", 0.0986, 0.3567, 0.2476], ["O", "8f", 0.0974, 0.4888, 0.9609], ["O", "8f", 0.0934, 0.3385, 0.7087], ["O", "8f", 0.234, 0.3606, 0.3907], ["O", "8f", 0.2376, 0.4665, 0.6633], ["O", "8f", 0.2635, 0.1875, 0.1322]], "relaxed_in": "r²SCAN+U (U = 2.4 eV on Ni)", "starting_structure": "a calculated one from the Materials Project"}, "values": {"magnetic_order": "antiferromagnetic", "kind_of_order_is_decided_in_this_method": true, "net_moment_μB_per_formula_unit": 0.0, "site_moments_μB": {"Ni1": [1.66, -1.66], "Ni2": [1.66, -1.66], "Ni3": [1.69, -1.69], "O3": [0.06, -0.06], "O4": [0.04, -0.04], "O5": [0.04, -0.04], "O7": [0.11, -0.11], "O8": [0.07, -0.07], "O9": [0.03, -0.03]}, "with_spin_orbit": {"sizes_of_spin_moments_μB": {"Ni": 1.67}}, "without_it_on_the_same_k_points": {"sizes_of_spin_moments_μB": {"Ni": 1.67}}, "list_of_orders": [{"order": "the ground state's order (spins opposed in none of the Ni2–Ni3 pairs at 3.09 Å, none at 3.12 Å, all of the Ni1–Ni3 pairs at 3.50 Å and all of the Ni1–Ni1 pairs at 6.32 Å)", "energy_meV_per_magnetic_atom": -4.7}, {"order": "spins opposed in none of the Ni2–Ni3 pairs at 3.09 Å, none at 3.12 Å, half of the Ni1–Ni3 pairs at 3.50 Å and all of the Ni1–Ni1 pairs at 6.32 Å", "energy_meV_per_magnetic_atom": -3.8}, {"order": "spins opposed in none of the Ni2–Ni3 pairs at 3.09 Å, none at 3.12 Å, half of the Ni1–Ni3 pairs at 3.50 Å and none of the Ni1–Ni1 pairs at 6.32 Å", "energy_meV_per_magnetic_atom": -3.4}, {"order": "spins opposed in all of the Ni2–Ni3 pairs at 3.09 Å, none at 3.12 Å, all of the Ni1–Ni3 pairs at 3.50 Å and all of the Ni1–Ni1 pairs at 6.32 Å", "energy_meV_per_magnetic_atom": -2.5}, {"order": "parallel spins", "energy_meV_per_magnetic_atom": 0}]}, "ground_state": {"method": "r²SCAN+U", "program": "dft", "energy_above_hull_meV_per_atom": 78}, "notes_on_the_results": {"notes": ["By their coarse meshes of k-points, the list's energies can be several meV off.", "The crystal's relaxation moved far from the starting structure.", "Spins are parallel out to 3.14 Å, and opposed in all of the Ni1–Ni3 pairs at 3.50 Å and in none of the Ni1–Ni2 pairs at 4.25 Å. The spins form (1 0 −1) layers 1.2 to 2.0 Å apart, three up and three down.", "This is the lowest state found from 79 collinear starts. The list's distances and energies, per Ni, are from rougher runs with fewer k-points, on the structure relaxed from parallel spins. With the full k-points, and relaxed only where that promised a gain, this state lies 4.7 meV per Ni below parallel spins. Relaxing this order promised next to no gain, so its structure is the one to which the parallel start relaxed. The list leaves out further states, from −3.0 up."]}}